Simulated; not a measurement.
{"formula": "CaFe2Si2", "space_group": "I4/mmm", "property": "relaxed structure and formation energy", "method": {"name": "r²SCAN", "program": "dft", "known_error": "On magnetic metals in our tests, it missed measured formation enthalpies by 0.08 eV per atom and volumes by 2% on average. Its competing phases and elements may have used one too. Put on one zero, their energies agreed within 0.13 meV per atom in nine of ten, but about one magnetic run in fifty ended in another state."}, "notes": ["A learned potential took the relaxation's first steps, and DFT finished it. No distortion of lower symmetry was looked for, except any that an order of spins or orbitals brings, so the crystal may be unstable against one.", "The hull is built from a list of measured and predicted phases of these elements, in the same method. Most of those were relaxed by a learned potential and then loosely by DFT, which in a few left the potential's cell as it was.", "In our tests the cohesive energies of 22 transition metals missed by 0.4 eV per atom on average, and a compound carries its elements' errors in proportion.", "The states at the Fermi level are averaged over about 0.1 eV.", "The formation energy is relative to fcc Ca, ferromagnetic bcc Fe and diamond Si.", "Our list of phases has no other structure of this formula, so none was compared.", "r²SCAN puts the magnetic metals Cr, Fe and Co too low in energy beside many of their compounds, so one that has been made can seem unstable, most of all where that element is among its competing phases. In our tests, the formation energies of CoSb, Co₂P, Zr₂Co, HfCo₂, FeGe, FeSi and Cr₃Si lay about 0.1 to 0.2 eV per atom above measured ones, but those of Pt's alloys with Cr or Fe (CrPt₃, FePt, FePt₃ and Fe₃Pt) lay about as far below.", "r²SCAN can give a metal moments that are too large, or that the real one lacks, and can choose the wrong order."], "caution": "Some of these results are doubtful; see the notes after them.", "structure": {"cell": {"a": 3.896, "c": 10.415}, "sites": [["Ca", "2a", 0, 0, 0], ["Fe", "4d", 0, 0.5, 0.25], ["Si", "4e", 0, 0, 0.3796]], "relaxed_in": "r²SCAN", "before_relaxation": {"source": "a calculated one from the Materials Project", "space_group": "I4/mmm", "cell": {"a": 3.944, "c": 9.887}, "sites": [["Ca", "2a", 0, 0, 0], ["Fe", "4d", 0, 0.5, 0.25], ["Si", "4e", 0, 0, 0.3675]]}}, "values": {"formation_energy_eV_per_atom": -0.353, "energy_above_hull_meV_per_atom": 33, "cohesive_energy_eV_per_atom": 4.5, "band_gap_eV": 0.0, "states_at_fermi_level_per_eV_per_atom": 0.37, "unenhanced_sommerfeld_coefficient_mJ_per_K2_per_mol_of_atoms": 0.86, "density_g_per_cm3": 4.37, "volume_Å3_per_atom": 15.8, "magnetic_order": "antiferromagnetic", "kind_of_order_is_decided_in_this_method": true, "net_moment_μB_per_formula_unit": 0.0, "dimensions_of_bonding": 3, "is_polar": false, "nearest_neighbours_Å": {"Fe–Si": 2.37, "Ca–Si": 3.03}, "neighbours": {"Ca": "8 Si at 3.03 Å and 8 Fe at 3.25 Å", "Fe": "4 Si at 2.37 Å, 4 Fe at 2.75 Å and 4 Ca at 3.25 Å", "Si": "4 Fe at 2.37 Å, 1 Si at 2.51 Å and 4 Ca at 3.03 Å"}, "shortest_distances_of_other_pairs_Å": {"Ca–Ca": 3.9}, "lowest_mixture_of_other_formulas": [{"formula": "CaSi", "space_group": "Cmcm", "share_of_atoms": 0.4, "formation_energy_eV_per_atom": -0.609, "structure_is_from": "the Materials Project"}, {"formula": "Fe3Si", "space_group": "Pm-3n", "share_of_atoms": 0.4, "formation_energy_eV_per_atom": -0.217, "structure_is_from": "our own calculations"}, {"formula": "FeSi", "space_group": "P2_13", "share_of_atoms": 0.2, "formation_energy_eV_per_atom": -0.276, "structure_is_from": "the Materials Project"}], "energy_above_that_mixture_meV_per_atom": 33}, "notes_on_the_results": {"notes": ["The Fe₃Si in the mixture lies 15 meV per atom below a measured form, which is in space group Fm-3m (COD 9015475).", "The relaxed crystal is itself among the listed phases, one from the Materials Project, and the Materials Project or the COD lists a sample in its space group.", "In its magnetic order, a distortion strains the crystal by up to 1.4% and shifts atoms by up to 0.08 Å, which is averaged out in the structure that is given."]}, "run_times": {"relaxation_and_ground_state": ["r²SCAN single point, 15 runs: from 5 s (5 atoms, 576 k-points, light settings) to 22 s (5 atoms, 2,304 k-points, spin-polarised) on 4 vCPUs (AMD EPYC), summing to 2.7 min.", "r²SCAN single point, 10 runs (spin-polarised): from 7 s (10 atoms, 288 k-points, light settings) to 43 s (20 atoms, 576 k-points) on 16 vCPUs, summing to 2.8 min.", "r²SCAN relaxation, 5 runs (5 atoms, 512 k-points): from 6 s (2 steps) to 21 s (spin-polarised, 7 steps) on 4 vCPUs (AMD EPYC), summing to 66 s.", "r²SCAN relaxation, 6 runs (spin-polarised): from 9 s (10 atoms, 256 k-points, 6 steps) to 28 s (20 atoms, 128 k-points, 5 steps) on 16 vCPUs (AMD EPYC), summing to 1.7 min.", "r²SCAN single point with band energies (10 atoms, 1,152 k-points, bands at 432 k-points, spin-polarised): 46 s on 16 vCPUs (AMD EPYC).", "Together these used 1.7 vCPU-hours."]}}